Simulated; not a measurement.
{"material": "Ga0.75Sc0.25N with Y on 4.17% of the cation sites, stress-free", "series": ["Wurtzites with 2 Y on cation sites, in a cell of 48 formula units, stress-free: the host changes", "Ga0.75Sc0.25N with 2 X on cation sites, in a cell of 48 formula units, stress-free: the element X changes", "Ga0.75Sc0.25N with n Y on cation sites, in a cell of 48 formula units, stress-free: the number n changes"], "method": "Plane-wave PAW DFT in our DFT code, with static nuclei, in a neutral periodic cell of 48 formula units, Ga34Sc12Y2N48. Structures were searched with the learned potential PET-MAD, which also proposed the steps, and relaxed on r²SCAN+rVV10's forces at the k-point (¼, ¼, ¼). Values in r²SCAN, PBEsol and LDA are each relaxed again in that functional, on its own lattice, and HSE06's are single points on the r²SCAN+rVV10 structures. Energies, gaps and charges are taken on four k-points that include Γ, after a search for lower electronic states, which also tries spin in the main method, and in the others if the gap is narrow. A gap is between the last filled and the first empty level there, a defect's included. The smooth cutoff is centred at 570 eV, or 510 eV in HSE06. The cell's size and c/a are free, and it keeps its hexagonal or cubic shape. The cations are in one fixed quasi-random arrangement. Coordinations are Hoppe's effective ones, with their weighted bond lengths. The layered structure is the wurtzite's own cell, relaxed with each column's mean buckling held at zero, so it needn't be a minimum. Rock salt and zinc blende have a quasi-random arrangement of their own. Two cells' levels are lined up by the mean electrostatic potential at their N atoms. There is no vibrational, surface or interface energy.", "known_errors": ["The checks against measurements give mean differences, for r²SCAN+rVV10 unless another method is named. Our marks were set beforehand. A value's is in brackets, and changes between compositions or stresses have to be within 50% of their size, with 80% going the right way.", "The lattice constant a, against AlScN and GaScN films: 0.8% off on 13 values (mark 1%); the changes are 31% off; 9 of 9 go the right way. This met our marks.", "The ratio c/a, against AlScN, AlBN, GaScN and ZnMgO films: 0.9% off on 20 values (mark 1.5%); the changes are 33% off; 12 of 12 go the right way. This met our marks.", "The HSE06 gap, against AlScN, AlBN, AlYN and ZnMgO films: 12% off on 13 values (mark 10%); the changes are 39% off; 7 of 8 go the right way. This missed our marks.", "The dopant's share past which rock salt is lower than wurtzite, against where it first appears in films: 33% off on 4 values (mark 25%). This missed our marks. It's 49% against 35 to 40% in AlScN, 37% against 58% in ZnMgO, and 19% against 30% in AlCrN.", "Other dopants weren't checked, nor the effects of vacancies or strain.", "VASP's r²SCAN+rVV10 differs by 1% on 7 energies (of 339 meV per formula unit on average).", "In undoped crystals, on 33 energies (of 350 meV per formula unit on average), the differences from the RPA are 3% for r²SCAN+rVV10, 5% for r²SCAN, 9% for PBEsol, 6% for LDA and 4% for HSE06.", "A doped cell's stress-free phases are searched twice, the second time harder. So a lower form may remain.", "Another quasi-random arrangement of the dopants changed 36 energies between phases by 5% on average, and 27 meV per formula unit at most."], "energy_over_the_wurtzite_phase_meV_per_formula_unit": {"layered hexagonal (held flat)": {"r²SCAN+rVV10": 243.4, "r²SCAN": 253.9, "PBEsol": 221.6, "LDA": 224.6, "HSE06": 250.9, "methods_agree_on_the_sign": "yes"}, "rock salt": {"r²SCAN+rVV10": 442.3, "r²SCAN": 497.9, "PBEsol": 413.8, "LDA": 410.3, "HSE06": 504.8, "methods_agree_on_the_sign": "yes"}, "zinc blende": {"r²SCAN+rVV10": 64.7, "r²SCAN": 64.1, "PBEsol": 58.4, "LDA": 59.4, "HSE06": 68.9, "methods_agree_on_the_sign": "yes"}}, "lowest_of_these": {"r²SCAN+rVV10": "wurtzite", "r²SCAN": "wurtzite", "PBEsol": "wurtzite", "LDA": "wurtzite", "HSE06": "wurtzite"}, "changes": {"from": "GaN with Sc on 25% of the cation sites, stress-free", "the layered hexagonal (held flat) phase's energy over the wurtzite phase's, in meV per formula unit": {"r²SCAN+rVV10": -24.8, "r²SCAN": -24.9, "PBEsol": -26.7, "LDA": -27.5, "HSE06": -25.2, "methods_agree_on_the_sign": "yes"}, "the rock salt phase's energy over the wurtzite phase's, in meV per formula unit": {"r²SCAN+rVV10": -30.1, "r²SCAN": -30.9, "PBEsol": -33.0, "LDA": -33.3, "HSE06": -32.0, "methods_agree_on_the_sign": "yes"}, "the zinc blende phase's energy over the wurtzite phase's, in meV per formula unit": {"r²SCAN+rVV10": 12.8, "r²SCAN": 12.5, "PBEsol": 11.6, "LDA": 12.3, "HSE06": 12.3, "methods_agree_on_the_sign": "yes"}, "the wurtzite phase's gap, in eV": {"r²SCAN+rVV10": -0.04, "r²SCAN": -0.03, "PBEsol": -0.03, "LDA": -0.05, "HSE06": -0.06, "methods_agree_on_the_sign": "too close to tell"}, "the wurtzite phase's last filled and first empty levels, in eV": {"HSE06": [-0.06, -0.11]}}, "phases": {"wurtzite": {"search": "PET-MAD relaxed 51 starts, of which 51 kept this phase, and r²SCAN+rVV10 refined 2.", "r²SCAN+rVV10": {"a_A": 3.296, "c_A": 5.201, "c_over_a": 1.578, "mean_u": 0.3857, "least_and_most_buckling_of_a_column_A": [0.38, 0.67], "volume_per_cation_site_A3": 24.47, "by_element": {"Ga": {"coordination": 4.0, "bond_A": 1.958, "bader_charge_e": 1.64}, "Sc": {"coordination": 4.0, "bond_A": 2.08, "bader_charge_e": 1.89}, "Y": {"coordination": 4.0, "bond_A": 2.207, "bader_charge_e": 1.99}, "N": {"coordination": 3.9, "bond_A": 1.987, "bader_charge_e": -1.72}}}, "r²SCAN": {"a_A": 3.302, "c_A": 5.217}, "PBEsol": {"a_A": 3.297, "c_A": 5.203}, "LDA": {"a_A": 3.267, "c_A": 5.153}, "gap_eV": {"r²SCAN+rVV10": 2.79, "r²SCAN": 2.8, "PBEsol": 2.35, "LDA": 2.54, "HSE06": 3.6}}, "layered hexagonal (held flat)": {"r²SCAN+rVV10": {"a_A": 3.444, "c_A": 4.588, "c_over_a": 1.332, "mean_u": 0.5, "least_and_most_buckling_of_a_column_A": [0.0, 0.0], "volume_per_cation_site_A3": 23.56, "by_element": {"Ga": {"coordination": 3.9, "bond_A": 1.991, "bader_charge_e": 1.67}, "Sc": {"coordination": 4.6, "bond_A": 2.123, "bader_charge_e": 1.9}, "Y": {"coordination": 4.8, "bond_A": 2.231, "bader_charge_e": 1.99}, "N": {"coordination": 4.0, "bond_A": 2.028, "bader_charge_e": -1.74}}}, "r²SCAN": {"a_A": 3.447, "c_A": 4.613}, "PBEsol": {"a_A": 3.446, "c_A": 4.582}, "LDA": {"a_A": 3.417, "c_A": 4.534}, "gap_eV": {"r²SCAN+rVV10": 1.87, "r²SCAN": 1.86, "PBEsol": 1.44, "LDA": 1.64, "HSE06": 2.63}, "last_filled_and_first_empty_levels'_shifts_from_the_wurtzite_phase_eV": {"HSE06": [0.84, -0.13]}}, "rock salt": {"search": "PET-MAD relaxed 51 starts, of which 51 kept this phase, and r²SCAN+rVV10 refined 2.", "r²SCAN+rVV10": {"a_A": 4.324, "volume_per_cation_site_A3": 20.21, "by_element": {"Ga": {"coordination": 5.9, "bond_A": 2.136, "bader_charge_e": 1.7}, "Sc": {"coordination": 5.9, "bond_A": 2.198, "bader_charge_e": 1.92}, "Y": {"coordination": 5.9, "bond_A": 2.269, "bader_charge_e": 2.01}, "N": {"coordination": 5.9, "bond_A": 2.154, "bader_charge_e": -1.77}}}, "r²SCAN": {"a_A": 4.333}, "PBEsol": {"a_A": 4.325}, "LDA": {"a_A": 4.287}, "gap_eV": {"r²SCAN+rVV10": 1.82, "r²SCAN": 1.79, "PBEsol": 1.29, "LDA": 1.34, "HSE06": 2.54}, "last_filled_and_first_empty_levels'_shifts_from_the_wurtzite_phase_eV": {"HSE06": [0.6, -0.46]}}, "zinc blende": {"search": "PET-MAD relaxed 51 starts, of which 51 kept this phase, and r²SCAN+rVV10 refined 2.", "r²SCAN+rVV10": {"a_A": 4.615, "volume_per_cation_site_A3": 24.57, "by_element": {"Ga": {"coordination": 4.0, "bond_A": 1.963, "bader_charge_e": 1.62}, "Sc": {"coordination": 4.0, "bond_A": 2.072, "bader_charge_e": 1.88}, "Y": {"coordination": 4.0, "bond_A": 2.2, "bader_charge_e": 1.97}, "N": {"coordination": 3.9, "bond_A": 1.99, "bader_charge_e": -1.7}}}, "r²SCAN": {"a_A": 4.625}, "PBEsol": {"a_A": 4.616}, "LDA": {"a_A": 4.574}, "gap_eV": {"r²SCAN+rVV10": 2.66, "r²SCAN": 2.67, "PBEsol": 2.22, "LDA": 2.41, "HSE06": 3.5}, "last_filled_and_first_empty_levels'_shifts_from_the_wurtzite_phase_eV": {"HSE06": [-0.11, -0.21]}}}, "r²SCAN+rVV10_structure_of_the_wurtzite_phase": {"cell_A": [[9.888, 0.0, 0.0], [0.0, 11.418, 0.0], [0.0, 0.0, 10.402]], "fractional_positions": {"Ga": "0.9990 0.0033 0.0006; 0.1638 0.2502 0.0007; 0.0011 0.1624 0.2507; 0.1645 0.4064 0.2494; 0.9959 0.9993 0.5010; 0.1558 0.2524 0.5023; 0.9973 0.1612 0.7518; 0.1653 0.4168 0.7535; 0.9991 0.4935 0.0020; 0.1629 0.9220 0.2531; 0.0012 0.5009 0.5057; 0.1606 0.7535 0.5120; 0.9969 0.6691 0.7530; 0.1641 0.9227 0.7489; 0.3328 0.1733 0.2605; 0.5012 0.4118 0.2540; 0.5083 0.2498 0.5022; 0.3332 0.4976 0.0067; 0.5008 0.7491 0.9966; 0.5051 0.9214 0.2539; 0.5082 0.7527 0.5038; 0.5001 0.9157 0.7479; 0.8347 0.2458 0.0053; 0.6652 0.1624 0.2557; 0.6713 0.9973 0.5039; 0.8340 0.2411 0.5004; 0.6717 0.1573 0.7488; 0.6653 0.5028 0.0044; 0.8327 0.7519 0.9966; 0.8319 0.9240 0.2526; 0.6688 0.5045 0.5015; 0.8335 0.7514 0.5071; 0.6693 0.6748 0.7528; 0.8389 0.9162 0.7491", "Sc": "0.1657 0.7541 0.9818; 0.3306 0.0030 0.0074; 0.5028 0.2529 0.0007; 0.3332 0.9976 0.4840; 0.3291 0.1668 0.7380; 0.4992 0.4184 0.7468; 0.3357 0.6739 0.2462; 0.3297 0.4959 0.4876; 0.3368 0.6650 0.7399; 0.6716 0.9949 0.9949; 0.8311 0.4073 0.2504; 0.6633 0.6733 0.2451", "Y": "0.0020 0.6707 0.2459; 0.8349 0.4121 0.7431", "N": "0.9996 0.0012 0.1902; 0.1662 0.2438 0.1909; 0.9994 0.1624 0.4385; 0.1513 0.4109 0.4361; 0.0007 0.0000 0.6885; 0.1489 0.2553 0.6897; 0.9986 0.1684 0.9416; 0.1669 0.4157 0.9433; 0.0065 0.4849 0.1871; 0.1778 0.7687 0.1787; 0.9990 0.6669 0.4593; 0.1515 0.9114 0.4407; 0.0171 0.5111 0.6919; 0.1582 0.7577 0.7040; 0.9888 0.6576 0.9451; 0.1593 0.9295 0.9352; 0.3339 0.0065 0.2163; 0.5007 0.2471 0.2023; 0.3311 0.1809 0.4517; 0.5133 0.4127 0.4431; 0.3333 0.9910 0.6863; 0.5139 0.2436 0.6906; 0.3270 0.1730 0.9388; 0.5004 0.4260 0.9467; 0.3316 0.4902 0.2003; 0.4988 0.7650 0.1836; 0.3323 0.6784 0.4534; 0.5147 0.9126 0.4407; 0.3238 0.4914 0.6846; 0.5113 0.7561 0.6900; 0.3416 0.6590 0.9438; 0.4959 0.9099 0.9356; 0.6660 0.0029 0.1957; 0.8323 0.2339 0.1929; 0.6677 0.1618 0.4432; 0.8341 0.4139 0.4593; 0.6688 0.9938 0.6939; 0.8338 0.2258 0.6842; 0.6759 0.1676 0.9363; 0.8299 0.4129 0.9605; 0.6579 0.4979 0.1919; 0.8246 0.7680 0.1819; 0.6709 0.6683 0.4452; 0.8340 0.9159 0.4425; 0.6582 0.5180 0.6873; 0.8350 0.7526 0.6950; 0.6683 0.6681 0.9436; 0.8468 0.9124 0.9352"}}, "run_times": ["one phase's search with PET-MAD, and its r²SCAN+rVV10 relaxations in our DFT code, 6 runs (96 atoms): 99 to 193 s each on 8 vCPUs (AMD EPYC, Intel Xeon).", "one route's r²SCAN+rVV10 relaxations and elastic bands in our DFT code, with starts and steps from PET-MAD (96 atoms): 715 s on 8 vCPUs (AMD EPYC).", "r²SCAN+rVV10 single points in our DFT code, with a search for lower electronic states and Bader charges (96 atoms): 1,268 s on 8 vCPUs (Intel Xeon).", "the phases, bands and saddle relaxed again in r²SCAN, in our DFT code, with steps from PET-MAD (96 atoms): 1,232 s on 8 vCPUs (Intel Xeon).", "r²SCAN single points in our DFT code, with a search for lower electronic states (96 atoms): 633 s on 8 vCPUs (Intel Xeon).", "the phases, bands and saddle relaxed again in PBEsol, in our DFT code, with steps from PET-MAD (96 atoms): 365 s on 8 vCPUs (AMD EPYC).", "PBEsol single points in our DFT code, with a search for lower electronic states (96 atoms): 143 s on 8 vCPUs (AMD EPYC).", "the phases, bands and saddle relaxed again in LDA, in our DFT code, with steps from PET-MAD (96 atoms): 527 s on 8 vCPUs (AMD EPYC).", "LDA single points in our DFT code, with a search for lower electronic states (96 atoms): 255 s on 8 vCPUs (Intel Xeon).", "HSE06 single points in our DFT code, with a search for lower electronic states (96 atoms): 1,080 s on 16 vCPUs (AMD EPYC 9R45)."]}